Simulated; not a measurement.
{"formula": "K4UO2(PO4)2", "space_group": "P4_2/nmc", "property": "infrared spectrum", "method": {"name": "r²SCAN, from the harmonic vibrations at Γ and the Born charges", "program": "dft", "known_error": "In our tests of r²SCAN on 200 measured infrared and Raman lines of 41 crystals, half of the frequencies were within 1.6% and nine in ten within 7%, soft ones worst, but no intensity was compared with a measurement."}, "notes": ["By symmetry, the optical modes are 8A1g + 9B1g + 3B2g + 14Eg, seen in Raman spectra alone; 8A2u + 13Eu, seen in infrared spectra alone; and 3A1u + 3A2g + 3B1u + 8B2u, seen in neither.", "Only a few kinds of bond are examined in naming a mode's motion, so it may also stretch others.", "The lines are at their harmonic, transverse frequencies. Stability away from Γ wasn't calculated. Intensities are areas, averaged over directions and for a mole of the formula as it's written. A relative one has the largest as 100, and is null where symmetry forbids the line. Brackets give the direction of the field that is absorbed. Only the main shares of the kinetic energy are given.", "In our test on UO₂F₂, two programs' U–O stretches differed by 5 to 7%.", "The values leave out spin–orbit coupling.", "The remaining notes are on the crystal's structure and ground state.", "Where empty 5f levels set the gap, that in r²SCAN can be far narrower than a hybrid functional's, and we haven't tested it against measurement.", "With spin–orbit coupling a gap in r²SCAN is usually too narrow, so it needn't be nearer the real one than the gap without."], "values": {"infrared_active_lines": 21, "strongest_line_cm-1": 865, "its_intensity_km_per_mol": 4357, "total_intensity_km_per_mol": 10960, "highest_polar_longitudinal_frequency_cm-1": 1140, "lines": [{"frequency_cm-1": 35, "symmetry": "B1u", "relative_intensity": null, "raman_active": false, "kinetic_energy": "K 64%, O 36%"}, {"frequency_cm-1": 48, "symmetry": "Eu (⊥ c)", "relative_intensity": 0, "raman_active": false, "kinetic_energy": "K 45%, O 43%"}, {"frequency_cm-1": 53, "symmetry": "Eg", "relative_intensity": null, "raman_active": true, "kinetic_energy": "U 66%, O 24%"}, {"frequency_cm-1": 63, "symmetry": "A1u", "relative_intensity": null, "raman_active": false, "kinetic_energy": "K 96%"}, {"frequency_cm-1": 71, "symmetry": "Eg", "relative_intensity": null, "raman_active": true, "kinetic_energy": "K 47%, O 43%"}, {"frequency_cm-1": 72, "symmetry": "Eu (⊥ c)", "relative_intensity": 0, "raman_active": false, "kinetic_energy": "K 64%, O 25%"}, {"frequency_cm-1": 77, "symmetry": "Eg", "relative_intensity": null, "raman_active": true, "kinetic_energy": "K 67%, O 30%"}, {"frequency_cm-1": 81, "symmetry": "A2g", "relative_intensity": null, "raman_active": false, "kinetic_energy": "O 77%, K 23%", "motion": "turns PO₄ groups"}, {"frequency_cm-1": 85, "symmetry": "B1g", "relative_intensity": null, "raman_active": true, "kinetic_energy": "U 73%, O 18%"}, {"frequency_cm-1": 98, "symmetry": "B1u", "relative_intensity": null, "raman_active": false, "kinetic_energy": "O 64%, K 36%", "motion": "turns PO₄ groups"}, {"frequency_cm-1": 102, "symmetry": "B2g", "relative_intensity": null, "raman_active": true, "kinetic_energy": "K 98%"}, {"frequency_cm-1": 102, "symmetry": "Eg", "relative_intensity": null, "raman_active": true, "kinetic_energy": "K 45%, O 43%"}, {"frequency_cm-1": 104, "symmetry": "Eu (⊥ c)", "relative_intensity": 6, "raman_active": false, "kinetic_energy": "O 52%, K 41%"}, {"frequency_cm-1": 106, "symmetry": "A2g", "relative_intensity": null, "raman_active": false, "kinetic_energy": "K 77%, O 23%"}, {"frequency_cm-1": 113, "symmetry": "A1g", "relative_intensity": null, "raman_active": true, "kinetic_energy": "K 45%, O 37%, P 19%", "motion": "shifts PO₄ groups"}, {"frequency_cm-1": 117, "symmetry": "Eu (⊥ c)", "relative_intensity": 0, "raman_active": false, "kinetic_energy": "K 51%, O 38%"}, {"frequency_cm-1": 118, "symmetry": "Eg", "relative_intensity": null, "raman_active": true, "kinetic_energy": "O 57%, K 40%"}, {"frequency_cm-1": 121, "symmetry": "B2u", "relative_intensity": null, "raman_active": false, "kinetic_energy": "K 40%, O 40%, P 20%", "motion": "shifts PO₄ groups"}, {"frequency_cm-1": 121, "symmetry": "Eu (⊥ c)", "relative_intensity": 1, "raman_active": false, "kinetic_energy": "O 63%, U 16%"}, {"frequency_cm-1": 122, "symmetry": "B1g", "relative_intensity": null, "raman_active": true, "kinetic_energy": "K 91%"}, {"frequency_cm-1": 125, "symmetry": "A2u (∥ c)", "relative_intensity": 2, "raman_active": false, "kinetic_energy": "K 63%, U 31%"}, {"frequency_cm-1": 136, "symmetry": "Eu (⊥ c)", "relative_intensity": 1, "raman_active": false, "kinetic_energy": "K 55%, O 35%"}, {"frequency_cm-1": 138, "symmetry": "A1g", "relative_intensity": null, "raman_active": true, "kinetic_energy": "K 66%, O 25%"}, {"frequency_cm-1": 139, "symmetry": "A1u", "relative_intensity": null, "raman_active": false, "kinetic_energy": "O 96%", "motion": "turns PO₄ groups"}, {"frequency_cm-1": 139, "symmetry": "Eg", "relative_intensity": null, "raman_active": true, "kinetic_energy": "K 54%, O 34%"}, {"frequency_cm-1": 141, "symmetry": "B2g", "relative_intensity": null, "raman_active": true, "kinetic_energy": "O 98%", "motion": "turns PO₄ groups"}, {"frequency_cm-1": 141, "symmetry": "B1g", "relative_intensity": null, "raman_active": true, "kinetic_energy": "K 40%, O 36%, P 18%"}, {"frequency_cm-1": 147, "symmetry": "Eg", "relative_intensity": null, "raman_active": true, "kinetic_energy": "O 53%, K 35%"}, {"frequency_cm-1": 155, "symmetry": "A2u (∥ c)", "relative_intensity": 4, "raman_active": false, "kinetic_energy": "O 49%, P 19%, K 18%", "motion": "shifts PO₄ groups"}, {"frequency_cm-1": 168, "symmetry": "A1g", "relative_intensity": null, "raman_active": true, "kinetic_energy": "K 89%"}, {"frequency_cm-1": 173, "symmetry": "B2u", "relative_intensity": null, "raman_active": false, "kinetic_energy": "K 76%, O 18%"}, {"frequency_cm-1": 176, "symmetry": "B2u", "relative_intensity": null, "raman_active": false, "kinetic_energy": "K 83%"}, {"frequency_cm-1": 178, "symmetry": "A2u (∥ c)", "relative_intensity": 2, "raman_active": false, "kinetic_energy": "K 93%"}, {"frequency_cm-1": 180, "symmetry": "B1g", "relative_intensity": null, "raman_active": true, "kinetic_energy": "K 64%, O 19%"}, {"frequency_cm-1": 210, "symmetry": "Eu (⊥ c)", "relative_intensity": 2, "raman_active": false, "kinetic_energy": "O 93%"}, {"frequency_cm-1": 213, "symmetry": "Eg", "relative_intensity": null, "raman_active": true, "kinetic_energy": "O 91%"}, {"frequency_cm-1": 263, "symmetry": "Eu (⊥ c)", "relative_intensity": 9, "raman_active": false, "kinetic_energy": "O 88%"}, {"frequency_cm-1": 265, "symmetry": "Eg", "relative_intensity": null, "raman_active": true, "kinetic_energy": "O 86%"}, {"frequency_cm-1": 315, "symmetry": "Eu (⊥ c)", "relative_intensity": 30, "raman_active": false, "kinetic_energy": "O 83%"}, {"frequency_cm-1": 316, "symmetry": "Eg", "relative_intensity": null, "raman_active": true, "kinetic_energy": "O 83%"}, {"frequency_cm-1": 362, "symmetry": "B1u", "relative_intensity": null, "raman_active": false, "kinetic_energy": "O 100%", "motion": "bends PO₄ groups"}, {"frequency_cm-1": 364, "symmetry": "A2g", "relative_intensity": null, "raman_active": false, "kinetic_energy": "O 100%", "motion": "bends PO₄ groups"}, {"frequency_cm-1": 388, "symmetry": "A1u", "relative_intensity": null, "raman_active": false, "kinetic_energy": "O 100%", "motion": "bends PO₄ groups"}, {"frequency_cm-1": 389, "symmetry": "B2g", "relative_intensity": null, "raman_active": true, "kinetic_energy": "O 100%", "motion": "bends PO₄ groups"}, {"frequency_cm-1": 418, "symmetry": "B1g", "relative_intensity": null, "raman_active": true, "kinetic_energy": "O 98%", "motion": "bends PO₄ groups"}, {"frequency_cm-1": 427, "symmetry": "A1g", "relative_intensity": null, "raman_active": true, "kinetic_energy": "O 98%", "motion": "bends PO₄ groups"}, {"frequency_cm-1": 430, "symmetry": "B2u", "relative_intensity": null, "raman_active": false, "kinetic_energy": "O 99%", "motion": "bends PO₄ groups"}, {"frequency_cm-1": 431, "symmetry": "A2u (∥ c)", "relative_intensity": 0, "raman_active": false, "kinetic_energy": "O 97%", "motion": "bends PO₄ groups"}, {"frequency_cm-1": 522, "symmetry": "Eg", "relative_intensity": null, "raman_active": true, "kinetic_energy": "O 77%, P 23%", "motion": "bends PO₄ groups"}, {"frequency_cm-1": 522, "symmetry": "Eu (⊥ c)", "relative_intensity": 5, "raman_active": false, "kinetic_energy": "O 77%, P 23%", "motion": "bends PO₄ groups"}, {"frequency_cm-1": 549, "symmetry": "Eu (⊥ c)", "relative_intensity": 2, "raman_active": false, "kinetic_energy": "O 63%, P 35%", "motion": "bends PO₄ groups"}, {"frequency_cm-1": 553, "symmetry": "Eg", "relative_intensity": null, "raman_active": true, "kinetic_energy": "O 65%, P 33%", "motion": "bends PO₄ groups"}, {"frequency_cm-1": 608, "symmetry": "A2u (∥ c)", "relative_intensity": 3, "raman_active": false, "kinetic_energy": "O 74%, P 26%", "motion": "bends PO₄ groups"}, {"frequency_cm-1": 610, "symmetry": "A1g", "relative_intensity": null, "raman_active": true, "kinetic_energy": "O 73%, P 27%", "motion": "bends PO₄ groups"}, {"frequency_cm-1": 616, "symmetry": "B1g", "relative_intensity": null, "raman_active": true, "kinetic_energy": "O 77%, P 23%", "motion": "bends PO₄ groups"}, {"frequency_cm-1": 621, "symmetry": "B2u", "relative_intensity": null, "raman_active": false, "kinetic_energy": "O 73%, P 27%", "motion": "bends PO₄ groups"}, {"frequency_cm-1": 762, "symmetry": "A1g", "relative_intensity": null, "raman_active": true, "kinetic_energy": "O 97%", "motion": "stretches U–O"}, {"frequency_cm-1": 780, "symmetry": "B2u", "relative_intensity": null, "raman_active": false, "kinetic_energy": "O 98%", "motion": "stretches U–O"}, {"frequency_cm-1": 845, "symmetry": "A2u (∥ c)", "relative_intensity": 23, "raman_active": false, "kinetic_energy": "O 88%", "motion": "stretches U–O"}, {"frequency_cm-1": 851, "symmetry": "B1g", "relative_intensity": null, "raman_active": true, "kinetic_energy": "O 87%", "motion": "stretches U–O"}, {"frequency_cm-1": 865, "symmetry": "Eu (⊥ c)", "relative_intensity": 100, "raman_active": false, "kinetic_energy": "O 60%, P 40%", "motion": "stretches P–O antisymmetrically"}, {"frequency_cm-1": 865, "symmetry": "Eg", "relative_intensity": null, "raman_active": true, "kinetic_energy": "O 60%, P 40%", "motion": "stretches P–O antisymmetrically"}, {"frequency_cm-1": 930, "symmetry": "A2u (∥ c)", "relative_intensity": 9, "raman_active": false, "kinetic_energy": "O 92%", "motion": "stretches P–O"}, {"frequency_cm-1": 940, "symmetry": "B1g", "relative_intensity": null, "raman_active": true, "kinetic_energy": "O 97%", "motion": "stretches P–O symmetrically"}, {"frequency_cm-1": 959, "symmetry": "A1g", "relative_intensity": null, "raman_active": true, "kinetic_energy": "O 100%", "motion": "stretches P–O symmetrically"}, {"frequency_cm-1": 959, "symmetry": "B2u", "relative_intensity": null, "raman_active": false, "kinetic_energy": "O 100%", "motion": "stretches P–O symmetrically"}, {"frequency_cm-1": 1030, "symmetry": "A2u (∥ c)", "relative_intensity": 24, "raman_active": false, "kinetic_energy": "O 66%, P 34%", "motion": "stretches P–O antisymmetrically"}, {"frequency_cm-1": 1065, "symmetry": "A1g", "relative_intensity": null, "raman_active": true, "kinetic_energy": "O 62%, P 38%", "motion": "stretches P–O antisymmetrically"}, {"frequency_cm-1": 1074, "symmetry": "B1g", "relative_intensity": null, "raman_active": true, "kinetic_energy": "O 61%, P 38%", "motion": "stretches P–O antisymmetrically"}, {"frequency_cm-1": 1076, "symmetry": "B2u", "relative_intensity": null, "raman_active": false, "kinetic_energy": "O 62%, P 38%", "motion": "stretches P–O antisymmetrically"}, {"frequency_cm-1": 1113, "symmetry": "Eu (⊥ c)", "relative_intensity": 28, "raman_active": false, "kinetic_energy": "O 55%, P 45%", "motion": "stretches P–O antisymmetrically"}, {"frequency_cm-1": 1120, "symmetry": "Eg", "relative_intensity": null, "raman_active": true, "kinetic_energy": "O 55%, P 45%", "motion": "stretches P–O antisymmetrically"}]}, "structure": {"origin_choice": 2, "cell": {"a": 6.901, "c": 11.843}, "sites": [["K", "8g", 0.25, 0.0024, 0.5784], ["U", "2a", 0.75, 0.25, 0.75], ["P", "4d", 0.25, 0.25, 0.331], ["O", "4c", 0.75, 0.25, 0.5961], ["O", "8g", 0.25, 0.0664, 0.902], ["O", "8g", 0.25, 0.075, 0.2457]], "relaxed_in": "r²SCAN", "starting_structure": "a calculated one from the Materials Project"}, "ground_state": {"method": "r²SCAN", "program": "dft", "energy_above_hull_meV_per_atom": 0, "magnetic_order": "none"}, "notes_on_the_results": {"notes": ["The Born charges, as means over directions and each element's atoms, are 1.22 for K, 5.14 for U, 3.62 for P and −1.73 for O. A line's dipole needn't follow from the mean Born charges, since their principal values run from 2.84 to 4.78 for P and from −4.11 to −0.73 for O."]}, "run_times": {"this_property": ["r²SCAN DFPT Γ-point phonons, permittivity and Born charges with their ground state (34 atoms, 36 k-points, 144-point k-mesh for the field's response in a reduced basis): 17 min on 16 vCPUs (AMD EPYC)."]}}